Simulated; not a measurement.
{"material": "amorphous Si₇₆H₁₈C₆ at 2.363 g/cm³", "nominal_atomic_percent": {"C": 6.0, "H": 18.0, "Si": 76.0}, "how_its_cells_were_made": "Learned potentials (NEPs) cooled 6 melts of about 112 atoms (starting temperature 2100 to 2300 K) at 4.7 to 19 K/ps, at the stated density. Of several coolings of each, the amorphous one of lowest energy was annealed by the learned potential PET-MAD. The amorphous ones were 6 from NEP89. VASP, in r²SCAN+rVV10 without spin, then relaxed each glass's atoms at 0 K. Springs hindered gas molecules from forming while it was hot. The density is an input. So fast a quench leaves far more dangling bonds than a real film has, and the composition may really crystallise or unmix.", "caution": "Some of these results are doubtful; see the notes after them.", "remarks": ["Some of these results are doubtful; see the notes after them."], "cell": "Number 2 of 5. One cell's values scatter about the glass's.", "atoms_in_the_cell": {"C": 6, "H": 20, "Si": 84}, "structure": {"method": "A learned potential's quench, last relaxed in r²SCAN+rVV10 by our DFT code.", "cubic_cell_side_angstrom": 11.988, "positions_angstrom": {"C": [[11.78, 2.01, 3.77], [3.44, 8.96, 6.52], [1.25, 9.87, 4.67], [4.28, 9.45, 3.44], [0.82, 10.68, 3.43], [10.42, 1.37, 3.78]], "H": [[11.66, 10.56, 7.17], [10.22, 10.65, 3.71], [10.2, 0.91, 2.81], [9.64, 2.1, 3.98], [6.55, 5.51, 2.53], [11.98, 2.52, 2.83], [0.87, 1.81, 11.3], [9.87, 9.64, 6.12], [10.34, 0.59, 4.54], [11.69, 1.37, 6.0], [9.93, 4.16, 3.98], [0.43, 4.52, 3.75], [10.34, 3.22, 2.27], [11.82, 11.1, 3.55], [1.5, 11.54, 3.32], [4.3, 6.35, 2.45], [0.9, 10.42, 5.56], [11.63, 1.08, 1.21], [0.56, 1.25, 3.9], [11.9, 2.74, 4.56]], "Si": [[2.91, 10.0, 8.02], [5.77, 8.28, 3.45], [6.44, 7.85, 8.6], [11.55, 9.84, 8.47], [10.03, 2.5, 11.26], [10.77, 4.18, 7.05], [3.53, 10.38, 11.42], [2.98, 2.13, 3.89], [7.35, 2.27, 2.02], [6.52, 9.61, 10.16], [7.61, 2.55, 8.38], [6.39, 4.21, 7.31], [2.85, 6.21, 11.53], [9.65, 0.15, 11.08], [0.8, 8.03, 4.97], [6.38, 1.36, 9.9], [7.34, 0.2, 3.26], [5.09, 11.18, 3.02], [5.85, 5.71, 9.04], [1.03, 9.75, 1.8], [2.8, 5.55, 7.2], [3.88, 0.17, 4.71], [4.16, 3.43, 7.22], [10.91, 1.8, 7.19], [10.64, 7.18, 4.53], [3.5, 3.04, 9.54], [4.49, 0.79, 8.59], [1.36, 10.97, 11.86], [5.75, 6.8, 5.19], [7.28, 1.35, 5.29], [2.3, 2.32, 6.16], [4.59, 10.62, 9.42], [1.0, 1.09, 0.61], [8.37, 10.85, 7.7], [4.58, 3.74, 3.98], [5.26, 8.5, 6.74], [3.15, 9.92, 4.93], [5.99, 1.61, 0.19], [1.23, 3.12, 9.28], [6.15, 7.95, 1.19], [8.94, 10.53, 2.98], [10.85, 6.78, 2.24], [7.43, 5.17, 5.41], [3.04, 8.57, 2.27], [6.56, 10.39, 6.3], [11.69, 11.33, 10.24], [2.03, 7.69, 6.91], [3.62, 5.4, 9.46], [7.03, 5.16, 10.92], [1.32, 8.51, 8.97], [5.13, 5.14, 2.21], [9.8, 5.08, 5.14], [2.48, 2.5, 1.6], [9.5, 8.74, 11.38], [9.48, 9.13, 8.97], [9.82, 5.5, 8.75], [0.85, 7.35, 10.99], [3.77, 5.61, 5.06], [6.61, 10.05, 0.44], [11.53, 8.36, 0.69], [1.06, 4.07, 7.16], [0.42, 1.02, 8.82], [8.61, 7.33, 7.82], [6.81, 3.3, 4.13], [9.13, 8.38, 5.75], [4.0, 8.15, 0.21], [9.28, 3.35, 1.26], [0.01, 3.84, 11.1], [7.76, 11.54, 9.76], [2.3, 6.83, 3.65], [8.66, 3.83, 9.92], [4.96, 11.6, 0.78], [9.55, 5.62, 0.77], [4.96, 4.83, 11.95], [2.29, 0.35, 7.61], [7.93, 7.04, 0.01], [1.56, 4.49, 0.78], [4.06, 2.74, 11.84], [0.73, 5.49, 2.65], [5.43, 0.46, 6.4], [7.54, 9.39, 4.4], [8.85, 10.58, 0.68], [8.79, 1.03, 7.02], [10.99, 5.88, 10.73]]}}, "density": {"method": "It's an input.", "g_per_cm3": 2.36}, "pressure": {"method": "The static pressure at that density, in r²SCAN+rVV10 by our DFT code.", "known_error": "It was within 1.5 GPa of VASP's in 19 films. It depends on the quench, and isn't a prediction of a deposited film's stress.", "gpa": 4.9}, "thermal_conductivity": {"method": "Calculated by the harmonic theory of Allen and Feldman, in r²SCAN+rVV10 without spin, by our plane-wave PAW DFT code. That relaxed the cell's atoms again at its volume, to 0.003 eV/Å, and found its force constants by perturbation theory, at 500 eV and the k-point (¼, ¼, ¼). They were interpolated to 4×4×4 wavevectors. The long-ranged forces of the Born charges are left out in this cell, where the filled and empty levels at that k-point, which may be a defect's, lie within 0.5 eV, and the levels there are smeared by 0.05 eV. A mode's diffusivity sums its couplings to the others by the heat flux, and we gave that sum's delta function a Gaussian's standard deviation of 1.2 meV, which is four spacings of the lower half of the modes. The modes have Bose–Einstein statistics, and the structure is frozen at every temperature. Anharmonicity, the long free paths of sound waves, any electrons' heat and a film's interfaces are left out.", "known_error": "It failed its check, and can read far too low. For 17 films of silicon nitride, silicon and carbon at room temperature, it gave a median 0.7 of the measured value, and 0.4 to 1.0 for eight in ten. It told them apart no better than one constant does. Hydrogenated silicon came out at a third of the measured value, and a bulk diamond-like carbon at under a tenth. Three carbon films read 0.8 to 1.5 at room temperature, and 0.4 to 0.9 at 100 K.", "cautions": ["Some of these results are doubtful; see the notes after them."], "at_300_k_w_per_m_k": 0.704, "along_x_y_and_z_at_300_k_w_per_m_k": [0.699, 0.668, 0.745], "by_temperature_w_per_m_k": {"100 K": 0.422, "150 K": 0.552, "200 K": 0.629, "250 K": 0.675, "300 K": 0.704, "400 K": 0.737, "500 K": 0.754, "600 K": 0.763}, "notes_on_the_results": {"cautions": ["In this cell, halving or doubling the Gaussian changes the value at 100 K by 15%."]}}, "notes_on_the_results": {"caution": ["Some or all of this glass's cells have partly unmixed, into domains about as wide as a cell. So the values can depend on the cell's size, and needn't be a uniform glass's."], "remarks": ["One melt gave no relaxation. The relaxation stalled.", "The cells together hold free molecules, which a real film might lose: 2 C2H6, 1 CH4."]}, "run_times": ["r²SCAN+rVV10 relaxation, perturbation theory and Allen–Feldman sums in our DFT code (110 atoms): 648 s on 16 vCPUs (AMD EPYC)."]}